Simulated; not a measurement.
{"formula": "AsP2BrO8", "space_group": "C2/m", "property": "electric field gradients and quadrupole couplings", "method": {"name": "r²SCAN", "program": "dft", "known_error": "In our tests on 74 crystals, 83 quadrupole couplings of various elements lay typically 10% from the measured ones, and within 25% four times in five, though small ones can be far off."}, "notes": ["The gradients are for atoms at rest. Vzz is the tensor's principal value of largest size. A coupling is the size of eQVzz/h, for the isotope's tabulated quadrupole moment Q (Stone, IAEA, INDC(NDS)-0833, 2021). A site's number counts its element's sites in the structure's order.", "The remaining notes are on the crystal's structure and ground state.", "The gap in r²SCAN is typically 20 to 30% too narrow, by our tests."], "structure": {"cell": {"a": 7.949, "b": 4.999, "c": 8.617, "beta": 100.93}, "sites": [["As", "2a", 0, 0, 0], ["P", "4i", 0.3173, 0, 0.8219], ["Br", "2c", 0, 0, 0.5], ["O", "4i", 0.2127, 0, 0.9556], ["O", "4i", 0.227, 0, 0.6544], ["O", "8j", 0.0626, 0.2512, 0.1516]], "relaxed_in": "r²SCAN", "starting_structure": "a calculated one from the Alexandria database"}, "values": {"sites": {"As": {"Vzz_1e21_V_per_m2": -3.05, "asymmetry": 0.44, "isotope": "75As", "quadrupole_coupling_size_MHz": 22.9, "highest_NQR_line_MHz": 11.8}, "P": {"Vzz_1e21_V_per_m2": -3.6, "asymmetry": 0.42}, "Br": {"Vzz_1e21_V_per_m2": 170, "asymmetry": 0.01, "Vzz_axis": "towards a neighbouring O", "isotope": "79Br", "quadrupole_coupling_size_MHz": 1269, "highest_NQR_line_MHz": 635}, "O1": {"Vzz_1e21_V_per_m2": 15.4, "asymmetry": 0.37, "isotope": "17O", "quadrupole_coupling_size_MHz": 9.52, "highest_NQR_line_MHz": 2.78}, "O2": {"Vzz_1e21_V_per_m2": 13.6, "asymmetry": 0.37, "isotope": "17O", "quadrupole_coupling_size_MHz": 8.43, "highest_NQR_line_MHz": 2.47}, "O3": {"Vzz_1e21_V_per_m2": 15.1, "asymmetry": 0.41, "isotope": "17O", "quadrupole_coupling_size_MHz": 9.34, "highest_NQR_line_MHz": 2.72}}}, "ground_state": {"method": "r²SCAN", "program": "dft", "energy_above_hull_meV_per_atom": 57, "magnetic_order": "none"}, "notes_on_the_results": {"notes": ["By Löwdin's projections, Br's p orbital along the axis of Vzz holds 0.65 electrons, and the two across it 1.99 each on average. These counts move charge from anions to cations, so they compare only between sites with like neighbours, and to about 0.03 electron. In our tests such counts followed large changes of a gradient, but not always those of about 10%."]}, "run_times": {"this_property": ["r²SCAN single point with electric field gradients (12 atoms, 256 k-points): 20 s on 4 vCPUs (Intel Xeon).", "r²SCAN single point (12 atoms, 256 k-points): 27 s on 4 vCPUs (Intel Xeon).", "Together these used 3.1 vCPU-minutes."]}}